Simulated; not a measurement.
{"formula": "BaZnGa6", "space_group": "P4/mmm", "property": "optical response and colour of a metal", "method": {"name": "r²SCAN", "program": "dft", "known_error": "In our tests on 21 metals, its reflectance near 633 nm missed the measured one by 4 percentage points in the median, but by 19 to 28 in copper, TiN and AuAl₂, and in an earlier test by 38 in VN."}, "notes": ["The spectrum is that of independent particles, without local fields or spin–orbit coupling. The free electrons' damping isn't calculated, but taken as 0.1 eV. The transitions between bands are smeared by 0.1 eV, and their lifetimes, which would smooth peaks and dips, are left out.", "A reflectance is a flat surface's at normal incidence, and the colour is that of its mirror reflection in daylight. They and ε are means over polarisations. The film is free-standing and has that mean ε, and the sunlight is AM1.5G. The sphere is far smaller than the wavelength, and a value for a range is a mean over photon energy. The dip is the lowest clear local minimum from 390 to 750 nm, and its place is only rough.", "The lowest plasmon is taken as the first energy at which ε₁ rises through zero with an ε₂ under 2, or under 5 if that zero is sharp. The strongest peak of energy loss can lie far higher. Over 8 eV ε₁ often grazes zero, so the plasmon can be many eV wide, and another zero could have counted. Its energy hasn't been tested against measurement."], "structure": {"cell": {"a": 4.592, "c": 7.808}, "sites": [["Ba", "1a", 0, 0, 0], ["Zn", "1b", 0, 0, 0.5], ["Ga", "2h", 0.5, 0.5, 0.165], ["Ga", "4i", 0, 0.5, 0.3321]], "relaxed_in": "r²SCAN", "starting_structure": "a calculated one from the Alexandria database"}, "values": {"unscreened_plasma_energy_of_free_electrons_eV": 5.26, "least_unscreened_plasma_energy_over_polarisations_eV": 3.55, "polarisation_of_plasmon_and_onset": "across c", "lowest_plasmon_eV": 12.46, "interband_onset_eV": null, "reflectance_percent": {"450 nm": 62, "550 nm": 60, "633 nm": 61, "650 nm": 60}, "permittivity_at_633_nm": {"ε1": -3.6, "ε2": 22}, "dip_in_reflectance": {"wavelength_nm": 660, "reflectance_percent": 60}, "interband_ε2": {"0.5 eV": 115, "0.75 eV": 51, "1 eV": 36, "1.25 eV": 33, "1.5 eV": 23, "2 eV": 21, "3 eV": 20, "5 eV": 5.0}, "plasmonic_quality_−ε1/ε2_at_633_nm": 0.16, "colour_CIELAB": {"L*": 82, "a*": 0, "b*": -1, "C*": 1}, "sunlight_absorbed_by_an_opaque_piece_percent": 33, "daylight_through_a_10_nm_film_percent": 20, "width_of_hyperbolic_range_eV": 0.0, "absorption_of_a_small_sphere_in_water_um2_per_um3": {"400 to 700 nm": 11, "700 to 1350 nm": 3.8}, "mean_interband_ε2_from_800_to_2500_nm": 45}, "ground_state": {"method": "r²SCAN", "program": "dft", "energy_above_hull_meV_per_atom": 0, "magnetic_order": "none"}, "notes_on_the_results": {"notes": ["The free electrons' plasma energy is 5.26 eV (5.9 across c and 3.5 along c). The plasmon is given for light polarised across c, where the crystal conducts best. With the transitions between bands, the lowest plasmon lies at 12.46 eV, where that polarisation's ε₁ rises through zero and ε₂, with the free electrons' part, is 0.37.", "For light polarised across c, the ε₂ of the transitions between bands is already over 1 at 0.3 eV, the lowest energy that is looked at, so no onset is given. A clear window, in which it stays under 1 just above the plasmon, is looked for only where the plasmon lies under 5 eV.", "At 633 nm, by axis, ε is −11 + 22i across c and 11 + 21i along c. Depending on the polarisation, it reflects 66% across c and 49% along c, a contrast of 17 points.", "The absorption of a small sphere of it in water has no strong, clear peak between 0.5 and 5 eV, but rises to 75 μm² per μm³ by 5 eV. The sphere's plasmon needs ε₁ near −3.5 and a small ε₂.", "From 0.70 eV to 2.87 eV, ε₁ is negative for one polarisation and positive for another. But to count as hyperbolic it has to be larger in size than ε₂ in both, and no such range is 0.05 eV wide. Within that stretch it comes nearest at 1.86 eV, where ε is −11 + 22i across c and 10 + 19i along c."]}, "run_times": {"this_property": ["r²SCAN single point with independent-particle optics (8 atoms, 384 k-points, 53 empty bands, k·p interpolation between the k-points): 15 min on 4 vCPUs (AMD EPYC)."]}}